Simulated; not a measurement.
{"formula": "CsKGeTeS2", "space_group": "C2/m", "property": "effective masses", "method": {"name": "r²SCAN+rVV10 without spin–orbit coupling or phonons, as the bare bands' conductivity masses, averaged over each edge's carriers at 300 K", "program": "The DFT code and BoltzTraP2 26.3.1", "known_error": "In our tests against HSE06 with spin–orbit coupling, r²SCAN's mean masses were 8% off for the electrons of 12 semiconductors and 13% off for the holes of nine, which were mostly too light."}, "notes": ["A carrier's mass is the harmonic mean over directions.", "The distance to the next band is the least at one k-point, among the states within 0.1 eV of the edge.", "Spin–orbit coupling on its heavy atoms can change the masses markedly.", "Coordinates of k are in the reciprocal axes of the conventional cell.", "The remaining notes are on the crystal's structure and ground state.", "The gap in r²SCAN+rVV10 is typically 20 to 30% too narrow, by our tests."], "values": {"electron_mass_mₑ": 1.2, "electron_masses_by_direction_mₑ": {"at 18° from the normal to the ab plane": 1.0, "along b": 1.1, "at 18° from a": 1.6}, "electron_density_of_states_mass_mₑ": 1.1, "effective_density_of_conduction_states_at_300_K_per_cm3": 2.9e+19, "conduction_bottom_at": "zone-boundary point k = (1, 0, −0.5)", "distance_to_the_next_conduction_band_eV": 0.57, "hole_mass_mₑ": 1.5, "hole_masses_by_direction_mₑ": {"at 17° from the normal to the ab plane": 1.2, "along b": 1.2, "at 17° from a": 2.6}, "hole_density_of_states_mass_mₑ": 1.4, "effective_density_of_valence_states_at_300_K_per_cm3": 4.4e+19, "valence_top_at": "zone-boundary point k = (1, 0, 0)", "distance_to_the_next_valence_band_eV": 0.19}, "structure": {"cell": {"a": 13.898, "b": 7.081, "c": 10.342, "beta": 127.25}, "sites": [["Cs", "4i", 0.2282, 0, 0.8546], ["K", "4i", 0.4258, 0, 0.6261], ["Ge", "4i", 0.1203, 0, 0.1821], ["Te", "4i", 0.1104, 0, 0.4174], ["S", "4g", 0, 0.2365, 0], ["S", "4i", 0.2986, 0, 0.2412]], "relaxed_in": "r²SCAN+rVV10", "starting_structure": "a calculated one from the Open Quantum Materials Database"}, "ground_state": {"method": "r²SCAN+rVV10", "program": "dft", "energy_above_hull_meV_per_atom": 13, "magnetic_order": "none"}, "run_times": {"this_property": ["r²SCAN+rVV10 single point with band energies, 5 runs (12 atoms, 30 k-points): from 11 s (bands at 46 k-points) to 45 s (bands at 320 k-points) on 16 vCPUs (Intel Xeon), summing to 2.2 min.", "BoltzTraP2, band interpolation and Boltzmann transport (12 atoms, 6 bands, 500 irreducible k-points): 7 s on 4 vCPUs (Intel Xeon).", "Together these used 35 vCPU-minutes."]}}